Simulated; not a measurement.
{"formula": "Ag2SnTe3", "space_group": "Cmc2_1", "property": "surface energy and band edges", "of": {"face": "(2 0 1)", "terminations": ["Sn, with Te at 0.59 Å beneath it as cut", "Te, with Ag at 0.70 Å beneath it as cut"]}, "method": {"name": "r²SCAN+rVV10 on a slab", "program": "dft"}, "notes": ["The cut breaks 6.3 Ag–Te (2.76 to 2.79 Å) and 2.5 Sn–Te (2.73 to 2.86 Å) bonds per nm², for the two new faces together.", "The slab's two sides differ, so its energy and stress are their means, and any pair of numbers is in the order of the terminations.", "The slab is bare and stoichiometric. A learned potential (PET-OMat) chose its cut.", "The values leave out spin–orbit coupling.", "The remaining notes are on the crystal's structure and ground state.", "The ground state's two gaps alone don't show whether spin–orbit coupling has inverted the bands.", "r²SCAN+rVV10 puts Cu's and Ag's filled d levels too high, so such a compound's gap is typically 0.6 to 1.1 eV too narrow, and can close.", "With spin–orbit coupling a gap in r²SCAN+rVV10 is usually too narrow, unless the bands are inverted, so it needn't be nearer the real one than the gap without."], "caution": "Some of these results are doubtful; see the notes after them.", "values": {"mean_surface_energy_J_per_m2": null, "ionisation_energy_eV": null, "electron_affinity_eV": null}, "structure": {"cell": {"a": 13.549, "b": 7.816, "c": 7.472}, "sites": [["Ag", "8b", 0.1654, 0.1611, 0], ["Sn", "4a", 0, 0.3297, 0.4764], ["Te", "4a", 0, 0.3265, 0.8597], ["Te", "8b", 0.1693, 0.17, 0.369]], "relaxed_in": "r²SCAN+rVV10", "starting_structure": "a calculated one from the Open Quantum Materials Database", "slab": {"atoms": 48, "thickness_A": 20.1, "surface_cell": {"a": 7.82, "b": 10.82, "gamma": 68.8}}}, "ground_state": {"method": "r²SCAN+rVV10", "program": "dft", "energy_above_hull_meV_per_atom": 48, "magnetic_order": "none"}, "notes_on_the_results": {"notes": ["As cut, the slab seems to have an electric field inside, from a polar cut or from charge that passes between its sides, and it wasn't relaxed. Another termination of this face needn't have one. Such a field tilts a slab's levels, and makes its energy depend on its thickness. So its figures are unreliable, and none is given as a value.", "The remaining notes are on the crystal's structure and ground state.", "Another structure of this formula, one built by analogy in space group Cc, lies 9 meV per atom below the crystal."], "on_the_method": {"known_error": "None applies, since it gives no value."}}, "run_times": {"this_property": ["The learned potential PET-OMat, first guess at the structure, which DFT may not use (12 atoms): 13 s on 4 vCPUs (AMD EPYC).", "The learned potential PET-OMat, screening and relaxations of candidate slabs, 4 runs (at most 128 atoms): from 49 s (1 face) to 7.2 min (12 faces) on 16 vCPUs (AMD EPYC), summing to 11 min.", "r²SCAN+rVV10 relaxation in a fixed cell, 8 runs (cell with vacuum): from 31 s (24 atoms, 9 k-points, 9 steps) to 2.1 min (36 atoms, 20 k-points, 5 steps) on 16 vCPUs (AMD EPYC), summing to 8.1 min.", "r²SCAN+rVV10 single point, 16 runs: from 15 s (24 atoms, 9 k-points, cell with vacuum) to 2.9 min (48 atoms, 35 k-points, cell with vacuum) on 16 vCPUs, summing to 17 min.", "r²SCAN+rVV10 single point, 5 runs: from 22 s (12 atoms, 80 k-points) to 41 s (12 atoms, 84 k-points) on 4 vCPUs (AMD EPYC), summing to 2.4 min.", "r²SCAN+rVV10 single point with band energies, 3 runs (36 atoms, 16 k-points, bands at 16 k-points, cell with vacuum): 52 to 96 s each on 16 vCPUs (AMD EPYC), summing to 3.5 min.", "r²SCAN+rVV10 single point with band energies, 2 runs (12 atoms, bands at 1 k-point): 15 s (36 k-points) and 19 s (60 k-points) on 4 vCPUs (AMD EPYC).", "HSE06 single point with band energies (12 atoms, 36 k-points, bands at 3 k-points): 47 s on 16 vCPUs (AMD EPYC).", "HSE06 single point (12 atoms, 36 k-points): 2.4 min on 16 vCPUs (AMD EPYC).", "HSE06 single point with band energies (12 atoms, 36 k-points, bands at 4 k-points): 74 s on 16 vCPUs (AMD EPYC).", "HSE06 single point, 2 runs (24 atoms, 9 k-points, cell with vacuum): 84 to 98 s each on 16 vCPUs (AMD EPYC).", "Together these used 13 vCPU-hours.", "These runs were for 6 cuts of its faces together."]}}